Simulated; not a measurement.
{"formula": "SrCoO3", "space_group": "Pm-3m", "property": "surface energy and work function", "of": {"face": "(1 0 0)", "terminations": ["CoO2, with SrO at 1.90 Å beneath it as cut", "SrO, with CoO2 at 1.90 Å beneath it as cut"]}, "method": {"name": "r²SCAN on a slab", "program": "dft", "known_error": "In our r²SCAN tests on four faces of Fe and Ni, work functions were 0.25 to 1.0 eV too low, and Fe's mean surface energy matched measurement; other magnets' are untested."}, "notes": ["The slab was started in the crystal's magnetic order, and no other was tried at the face.", "The surface stress is rough: in our test on one face of a metal, it went from 0.8 to 1.9 N/m with the mesh and the thickness.", "The moments are sizes, for each element's outermost atoms, however deep those lie. Each is within a sphere whose radius is about 0.4 of its atom's shortest bond, so a change in that bond at the face changes the value by that alone.", "The cut breaks 27.7 Sr–O (2.69 Å) and 6.9 Co–O (1.90 Å) bonds per nm², for the two new faces together.", "The slab's two sides differ, so its energy and stress are their means, and any pair of numbers is in the order of the terminations.", "The slab's atoms weren't shaken in DFT, so any distortion that orders the orbitals at the face may have been missed. In our tests with a U on six faces whose ions have a choice of orbitals, shaking lowered two surface energies, by 12 and 23%.", "The slab is bare and stoichiometric. A learned potential (PET-OMat) chose its cut and starting positions, from which r²SCAN relaxed it, with its middle held. A reconstruction may have been missed, and no other thickness was tried.", "The remaining notes are on the crystal's structure and ground state.", "A real form can lie above another if it is made at high pressure or temperature. DFT can also misrank two forms, as r²SCAN puts rutile above anatase, and hcp Co above bcc.", "Without a U, r²SCAN can turn an insulating oxide or halide with moments into a metal.", "r²SCAN can give a metal moments that are too large, or that the real one lacks, and can choose the wrong order."], "caution": "Some of these results are doubtful; see the notes after them.", "values": {"mean_surface_energy_J_per_m2": 1.03, "work_function_eV": [6.19, 2.97], "mean_tensile_surface_stress_averaged_over_directions_N_per_m": 1.7, "outer_atoms_move_out_from_slab_middle_A": [{"Co": -0.01, "O": 0.06}, {"Sr": -0.28, "O": -0.08}], "moment_within_spheres_of_topmost_atoms_μB": [{"Co": 2.46}, {"Co": 1.86}], "their_moment_within_spheres_in_the_crystal_μB": [{"Co": 2.28}, {"Co": 2.28}]}, "structure": {"cell": {"a": 3.803}, "sites": [["Sr", "1a", 0, 0, 0], ["Co", "1b", 0.5, 0.5, 0.5], ["O", "3c", 0, 0.5, 0.5]], "relaxed_in": "r²SCAN", "starting_structure": "a measured one from the Crystallography Open Database", "slab": {"atoms": 15, "thickness_A": 11.4, "surface_cell": {"a": 3.8, "b": 3.8, "gamma": 90.0}}}, "ground_state": {"method": "r²SCAN", "program": "dft", "energy_above_hull_meV_per_atom": 95, "magnetic_order": "ferromagnetic"}, "notes_on_the_results": {"notes": ["In r²SCAN+U (U = 2.3 eV on Co) the crystal is a metal. Here it's relaxed and cut without the U, which our slabs keep only for closed shells, or for magnets with a clear gap. The slab's d or f electrons may still have settled in other orbitals than the crystal's, which isn't checked directly.", "The remaining notes are on the crystal's structure and ground state.", "The crystal lies 95 meV per atom above another structure of this formula, one built by analogy with a form of BaSr₃Co₄O₁₂, in space group Pnma.", "The Co ions lie on a symmetry axis and, by a rough count from the net moment, may have their d level partly filled. Uniform strains that split it led to no clearly lower state, but no run started from a Jahn–Teller distortion that alternates from ion to ion. So r²SCAN could have missed a gap that needs such a distortion, or an order of the orbitals or charges."]}, "run_times": {"this_property": ["The learned potential PET-OMat, first guess at the structure, which DFT may not use (5 atoms): 7 s on 4 vCPUs (AMD EPYC).", "The learned potential PET-OMat, screening and relaxations of candidate slabs, 3 runs (at most 96 atoms): from 73 s (1 face) to 4.8 min (7 faces) on 16 vCPUs, summing to 7.5 min.", "r²SCAN relaxation in a fixed cell, 3 runs (spin-polarised, cell with vacuum): from 29 s (15 atoms, 100 k-points, 6 steps) to 8.6 min (70 atoms, 25 k-points, 11 steps) on 16 vCPUs (AMD EPYC), summing to 12 min.", "r²SCAN single point, 4 runs (spin-polarised): from 23 s (15 atoms, 225 k-points, cell with vacuum) to 7.6 min (70 atoms, 56 k-points, cell with vacuum) on 16 vCPUs (AMD EPYC), summing to 13 min.", "r²SCAN single point, 2 runs (5 atoms, spin-polarised): 23 s (4,050 k-points) and 57 s (4,095 k-points) on 4 vCPUs (AMD EPYC).", "Together these used 8.9 vCPU-hours.", "These runs were for 3 cuts of its faces together."]}}